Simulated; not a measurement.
{"formula": "GaOF", "space_group": "Fddd", "property": "band gap", "method": {"name": "HSE06, without phonons or spin–orbit coupling, but for the values that name the coupling", "program": "dft", "known_error": "In our tests on crystals other than halides to which it gave 4 to 6 eV, HSE06 missed 14 measured band gaps by 0.4 eV on average, nearly always too narrow, and 28 edges of absorption by as much, either way."}, "caution": "The crystal's structure or ground state is in some doubt; see the notes after the results.", "values": {"band_gap_eV": 4.32, "gap_type": "direct", "valence_top_at": "Γ", "conduction_bottom_at": "Γ", "least_direct_gap_eV": 4.32, "band_gap_with_spin_orbit_eV": 4.32}, "structure": {"origin_choice": 2, "cell": {"a": 6.645, "b": 7.547, "c": 9.348}, "sites": [["Ga", "16f", 0.125, 0.4234, 0.125], ["O", "16g", 0.125, 0.125, 0.4869], ["F", "16c", 0, 0, 0]], "relaxed_in": "r²SCAN", "starting_structure": "a calculated one from the Open Quantum Materials Database"}, "ground_state": {"method": "r²SCAN", "program": "dft", "energy_above_hull_meV_per_atom": 86, "band_gap_eV": 3.23, "magnetic_order": "none"}, "notes_on_the_results": {"notes": ["Spin–orbit coupling doesn't change the gap in r²SCAN on this structure, and so is taken not to change HSE06's.", "The remaining notes are on the crystal's structure and ground state.", "Another structure of this formula, one from OQMD in space group P4_12_12, lies 72 meV per atom below the crystal."]}, "run_times": {"this_property": ["HSE06 single point with band energies (12 atoms, 45 k-points, bands at 2 k-points): 11 s on 16 vCPUs (Intel Xeon).", "r²SCAN+SOC single point with band energies (12 atoms, 72 k-points, with a search for the band edges over many further k-points): 5 s on 16 vCPUs (AMD EPYC).", "Together these used 4.3 vCPU-minutes.", "Of these, the runs added for a study of the band edges with spin–orbit coupling (methods run: r²SCAN+SOC) used 80 vCPU-seconds.", "A calculation may also rest on runs that weren't added for it."]}}